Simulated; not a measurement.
{"formula": "Fe2VTe3", "space_group": "P2_1/m", "property": "band gap", "method": {"name": "HSE06, without phonons or spin–orbit coupling", "program": "dft", "known_error": "In our tests HSE06 left no gap in two magnets that are measured to have one of about 1 eV or more."}, "notes": ["The calculation keeps the crystal's symmetry, so it could miss a gap that needs orbitals or charges to order, or atoms to pair.", "The remaining notes are on the crystal's structure and ground state.", "r²SCAN+rVV10 can give a metal moments that are too large, or that the real one lacks, and can choose the wrong order.", "r²SCAN puts the magnetic metals Cr, Fe and Co too low in energy beside many of their compounds, so this crystal's energy above the hull may be too high."], "caution": "The crystal's structure or ground state is in some doubt; see the notes after the results.", "structure": {"cell": {"a": 7.743, "b": 3.828, "c": 10.187, "beta": 104.48}, "sites": [["Fe", "2e", 0.0436, 0.25, 0.4443], ["Fe", "2e", 0.6112, 0.25, 0.0952], ["V", "2e", 0.2208, 0.25, 0.7068], ["Te", "2e", 0.5775, 0.25, 0.8338], ["Te", "2e", 0.7119, 0.25, 0.4801], ["Te", "2e", 0.9511, 0.25, 0.1772]], "relaxed_in": "r²SCAN+rVV10", "starting_structure": "a calculated one from the Alexandria database"}, "values": {"band_gap_eV": 0.0}, "ground_state": {"method": "r²SCAN+rVV10", "program": "dft", "energy_above_hull_meV_per_atom": 31, "band_gap_eV": 0.0, "band_gap_with_spin_orbit_eV": 0.0, "magnetic_order": "antiferromagnetic"}, "notes_on_the_results": {"notes": ["The valence and conduction bands overlap, by at least 0.11 eV.", "The remaining notes are on the crystal's structure and ground state.", "The ground state's bands, in r²SCAN+rVV10, touch or overlap only slightly, and that functional can close a real gap."]}, "run_times": {"this_property": ["HSE06 single point with band energies, 2 runs (24 atoms, 30 k-points, bands at 10 k-points, spin-polarised): 4.6 to 5.5 min each on 32 vCPUs (Intel Xeon).", "PBEsol+U single point, 3 runs (24 atoms, 8 k-points, spin-polarised): 14 to 36 s each on 4 vCPUs, summing to 86 s.", "PBEsol+U search for the lowest filling of the orbitals (24 atoms, 8 k-points, spin-polarised, light settings): 2.0 min on 16 vCPUs (Intel Xeon).", "PBEsol+U single point, 2 runs (24 atoms, 8 k-points, spin-polarised): 58 to 87 s each on 4 vCPUs (Intel Xeon).", "Together these used 6.2 vCPU-hours."]}}